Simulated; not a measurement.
{"subject": "Diffusion of one Al adatom on Co(0001) under 3% of biaxial tension", "series": ["Adatoms on Co(0001) under 3% of biaxial tension, in which the adatom changes", "Al adatoms on Co(0001), under strain, in which the biaxial strain changes"], "substrate": "The cell has Co₆₄ and one adatom, in 10.36 × 10.36 Å at 60°, and is 22.0 Å high. It was cut from the hcp crystal (a = 2.516 Å in RPBE, and r²SCAN+rVV10's c/a of 1.626), with close-packed rows along x, and its lowest 32 atoms are held. In RPBE the slab's moments of over 0.3 μB are all parallel. The clean slab was relaxed in each semilocal method, also from one random shake, which found nothing lower by over 0.02 eV. No other reconstruction was tried, whatever the real face does.", "method": {"RPBE": "Plane-wave PAW in the DFT code, with a cutoff of 420 eV (the middle of a smooth one), 3 × 3 k-points centred on Γ, Gaussian smearing of 0.15 eV extrapolated to zero, and a dipole correction. Spin is collinear, with a free moment. Each site and saddle is converged to 0.03 eV/Å on DFT's own forces, and each saddle's DFT curvature along its path is negative or nearly zero, unless a doubt says otherwise. Forces had an SCF tolerance of 1e-6 eV an atom, which is looser than the default. Each energy had the default, and the program's search for lower electronic states. In a magnetic slab that search keeps the order of the slab's moments.", "r²SCAN+rVV10": "Converged in the same way at its own lattice constant (-2.1%), with a cutoff of 510 eV. RPBE's points didn't give its barriers, so it had a search of its own, from those paths.", "search": "The learned potential PET-OMat-S v1.0.0, corrected to this case's 11 RPBE points, proposed the structures. From 6 unlike places it found 2 sites and traced 1 path between sites, and 4 exchanges with one surface atom, of which DFT followed the lowest if it came within about 0.6 eV of the hops. Every energy here is DFT's, but which sites a saddle joins, and the stability of each point in other directions, rest on that corrected potential. An exchange that DFT didn't follow can still end far below the adatom's lowest site.", "left_out": "The energies have no zero-point or thermal part, and no spin–orbit coupling. The cell is neutral, and the surface has no defects but those named."}, "known_errors": ["No measurement on a strained, capped, alloyed or partly covered metal was compared. Against 87 measured barriers on flat faces, mostly of metals, r²SCAN+rVV10's median error is 26% (0.08 eV), more often too high than too low, which misses our mark of 20%. Between cases that share an adatom or a substrate and differ by over 0.1 eV, it has the right order in 169 of 186 pairs, with a mean error of 47% of the mean difference. The measurements have errors too, and those of different laboratories sometimes differ severalfold. On the 67 that all three have, the median errors are 25% in r²SCAN+rVV10, 26% in PBEsol and 19% in RPBE.", "Against 26 measured adsorption energies of metal atoms, nearly all on metals, r²SCAN+rVV10's median error is 26% (0.53 eV; always guessing the measured median gives 15%), and it binds too strongly in 21. That misses our mark of 10%.", "A harder search from other starts, begun on another potential, was made for 24 random cases of this sort. It changed none of 31 barriers by over 0.03 eV, and 2 more had a value in only one of the searches. Rearranged structures are only met by chance, and it met one over 0.1 eV below the usual search's lowest in 1 of those cases. In one its lowest site was 1.6 eV (20%) higher.", "In 15 random cases on flat metals, two more layers with a finer k-mesh and more vacuum changed barriers by a mean of 0.01 eV (2% of their mean size) and at most 0.03 eV, and adsorption energies by a mean of 0.04 eV (1% or less of their mean size) and at most 0.14 eV. In 1 case the larger cell gave no barrier. In one more the two cells' lowest sites were unlike structures, 2.8 eV apart.", "In 11 random cases on flat metals, a wider cell changed barriers by a mean of 0.01 eV (3% of their mean size) and at most 0.07 eV, and adsorption energies by a mean of 0.04 eV (1% of their mean size) and at most 0.11 eV. In one more the two cells' lowest sites were unlike structures, 1.1 eV apart."], "meanings": "An adsorption energy is from the clean slab and the free atom, and is negative where the atom binds. A barrier for hopping is the highest saddle on the lowest route that was found from the adatom's lowest site to a copy of it, less that site's energy. A structure counts as rearranged, and not as a site, if an atom of the slab has left its place, or if the adatom lies over 2 Å below where it would touch the slab from above (by covalent radii).", "energies_eV": {"barrier for hopping, in the easiest direction": {"RPBE": 0.034, "r²SCAN+rVV10": 0.153}, "adsorption energy": {"RPBE": -3.175, "r²SCAN+rVV10": -3.912}}, "rates_per_second": {"about": "At 25, 100, 250 and 400 °C, for crossing one copy of that saddle from the site that its barrier counts from, by transition-state theory with no tunnelling or recrossing. Every method takes RPBE's prefactors, which treat the adatom alone, on a held slab, as a quantum harmonic oscillator. The prefactors haven't been checked against measurements, and an error of 0.1 eV in a barrier changes a rate 49-fold at 25 °C and 5.6-fold at 400 °C.", "hopping, in the easiest direction": {"prefactor": "2.1e12, 2.1e12, 2.1e12, 2.1e12 (from vibrations of 3.2, 3.3 and 7.8 THz at the site, and 4.9 and 7.9 THz across the saddle)", "RPBE": "5.6e11, 7.4e11, 1.0e12, 1.2e12", "r²SCAN+rVV10": "5.5e9, 1.8e10, 7.1e10, 1.5e11"}}, "routes_in_RPBE": {"barrier for hopping, in the easiest direction": "Routes of this height span the whole plane. On the corrected potential one of them has 2 moves, of 1.5 and 1.5 Å, and advances by (-1.3, 2.2) Å."}, "sites_and_saddles_in_RPBE": {"lowest site": {"place": "an fcc hollow (above no atom of the second layer)", "nearest_neighbours_A": "2 Co at 2.42, 1 Co at 2.43", "height_over_the_clean_slab's_outermost_atom_A": 1.89, "most_displaced_atom_of_the_slab": "Co, by 0.04 Å", "adatom's_Bader_charge_e": 0.78, "adatom's_Hirshfeld_moment_muB_along_the_top_layer's": 0.02, "change_in_the_work_function_eV": -0.25, "atoms_around_the_adatom_A": "Al 0.00 0.00 0.00; Co 1.32 0.77 -1.88; Co -0.01 -1.53 -1.88; Co -1.34 0.76 -1.88; Co 2.56 -1.48 -1.87; Co -0.01 2.96 -1.87; Co -2.58 -1.49 -1.87; Co 1.29 -0.75 -3.82; Co -0.01 1.50 -3.82; Co -1.31 -0.75 -3.82"}, "saddle of the hop": {"energy_over_the_lowest_site_eV": 0.034, "place": "0.2 Å from a bridge", "nearest_neighbours_A": "2 Co at 2.35, 1 Co at 2.71", "height_over_the_clean_slab's_outermost_atom_A": 1.86, "most_displaced_atom_of_the_slab": "Co, by 0.10 Å", "adatom's_Bader_charge_e": 0.78, "adatom's_Hirshfeld_moment_muB_along_the_top_layer's": -0.03, "change_in_the_work_function_eV": -0.25, "adatom's_rough_share_of_the_motion_along_the_path": 0.98, "atoms_around_the_adatom_A": "Al 0.00 0.00 0.00; Co 0.52 1.31 -1.88; Co -0.87 -1.10 -1.88; Co 1.74 -1.00 -1.82; Co -2.06 1.19 -1.82; Co 3.05 1.22 -1.86; Co 0.47 -3.26 -1.86; Co 0.47 -0.27 -3.78; Co -0.82 3.47 -1.87; Co -3.41 -1.02 -1.87"}, "other site 1": {"energy_over_the_lowest_site_eV": 0.025, "place": "an hcp hollow (above an atom of the second layer)", "nearest_neighbours_A": "3 Co at 2.42", "height_over_the_clean_slab's_outermost_atom_A": 1.85, "most_displaced_atom_of_the_slab": "Co, by 0.06 Å", "adatom's_Bader_charge_e": 0.8, "adatom's_Hirshfeld_moment_muB_along_the_top_layer's": -0.06, "change_in_the_work_function_eV": -0.24, "atoms_around_the_adatom_A": "Al 0.00 0.00 0.00; Co -1.34 -0.77 -1.85; Co 1.34 -0.77 -1.85; Co 0.00 1.55 -1.85; Co 0.00 -2.96 -1.83; Co -2.56 1.48 -1.83; Co 2.56 1.48 -1.83; Co 0.00 0.00 -3.77"}}, "in_the_other_searches": {"r²SCAN+rVV10": {"lowest site": {"place": "an fcc hollow (above no atom of the second layer)", "nearest_neighbours_A": "3 Co at 2.39", "size_of_the_adatom's_moment_muB": 0.09}, "saddle of the easiest hop": {"place": "an hcp hollow (above an atom of the second layer)", "nearest_neighbours_A": "3 Co at 2.39", "size_of_the_adatom's_moment_muB": 0.04}}}, "clean_surface": {"work_function_eV": {"RPBE": 4.61, "r²SCAN+rVV10": 4.91}, "top_layer's_d_band_centre_from_the_Fermi_level_eV": {"RPBE": {"Co": -1.32}}, "largest_Hirshfeld_moment_of_an_atom_muB": {"RPBE": 1.84, "r²SCAN+rVV10": 1.9}}, "free_atom": {"moment_muB": {"RPBE": 1.0, "r²SCAN+rVV10": 1.0}}, "run_times": ["r²SCAN+rVV10 relaxation of a bulk metal in the DFT code (2 atoms): 14 s on 8 vCPUs (AMD EPYC).", "r²SCAN+rVV10 relaxation of a clean slab (64 atoms): 329 s on 16 vCPUs (AMD EPYC).", "RPBE relaxation of a bulk metal in the DFT code (2 atoms): 13 s on 8 vCPUs (AMD EPYC).", "RPBE relaxation of a clean slab, 2 runs (64 atoms): 28 to 183 s each on 16 vCPUs (AMD EPYC).", "search for sites and paths on the learned potential PET-OMat-S v1.0.0 (65 atoms): 90 s on 8 vCPUs (AMD EPYC).", "RPBE single points that steer the search in the DFT code, 3 runs (65 atoms): 49 to 128 s each on 16 vCPUs (AMD EPYC, AMD EPYC 9755).", "search for sites and paths on the learned potential PET-OMat-S v1.0.0, corrected to the DFT points so far, 6 runs (65 atoms): 109 to 176 s each on 8 vCPUs (AMD EPYC, Intel Xeon).", "RPBE points that settle a minimum, and its search for lower states, in the DFT code, 2 runs (65 atoms): 234 to 661 s each on 16 vCPUs (Intel Xeon).", "RPBE points that settle a saddle, and its search for lower states, in the DFT code (65 atoms): 672 s on 16 vCPUs (Intel Xeon).", "RPBE single point of a clean slab, with the search for lower states, in the DFT code (64 atoms): 162 s on 16 vCPUs (AMD EPYC).", "RPBE states of a free atom in the DFT code (1 atoms): 41 s on 8 vCPUs (AMD EPYC).", "RPBE single points for the adatom's vibrations in the DFT code, 2 runs (65 atoms): 334 to 356 s each on 16 vCPUs (AMD EPYC 9755, Intel Xeon 6975P-C).", "r²SCAN+rVV10 single point of a clean slab, with the search for lower states, in the DFT code (64 atoms): 277 s on 16 vCPUs (AMD EPYC).", "r²SCAN+rVV10 states of a free atom in the DFT code (1 atoms): 249 s on 8 vCPUs (AMD EPYC).", "r²SCAN+rVV10 points that settle a minimum, and its search for lower states, in the DFT code, 2 runs (65 atoms): 453 to 874 s each on 16 vCPUs (Intel Xeon).", "r²SCAN+rVV10 points that settle a saddle, and its search for lower states, in the DFT code (65 atoms): 1,838 s on 16 vCPUs (Intel Xeon).", "r²SCAN+rVV10 single points that steer the search in the DFT code (65 atoms): 250 s on 16 vCPUs (Intel Xeon 6975P-C)."]}